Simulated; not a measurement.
{"material": "amorphous Sn₆₈In₁₅Ge₁₂Si₅ oxide", "family": "amorphous oxide semiconductors", "design": {"base": "Sn", "second": "Si", "second_percent": 5, "third": "Ge", "third_percent": 12, "fourth": "In", "fourth_percent": 15}, "nominal_atomic_percent": {"Ge": 4.1, "In": 5.13, "O": 65.81, "Si": 1.71, "Sn": 23.25}, "method": "One cell of this glass, which learned potentials quenched from the melt and DFT then relaxed. One cell's values scatter about the glass's. Springs kept the hot anions from pairing. So fast a quench leaves more disorder than a real glass has, and the composition may really crystallise or unmix. VASP then calculated the cells in r²SCAN+rVV10 at one k-point, without spin. A cell counts as relaxed if no force is over 0.15 eV/Å. A learned potential proposes how the ions follow a strain or a field, and directions in which it slides are pinned. That can leave one cell's modulus a fifth too high. The moduli are Voigt's averages, an upper bound. Neighbours are counted within 1.32 times the cation's usual distance to its three nearest anions, and their means are over the cations. The mean bond length averages each kind of bond's median. The formation energy is from the elements' crystals and molecules, whose runs had their own cutoff and k-meshes, with no correction. The electrons' responses are plain r²SCAN's. ε∞ is from our DFT code, by perturbation theory on a 3×3×3 mesh, with the cells as VASP had relaxed them. The ions' part of κ is VASP's, with Born charges from a finite field at one k-point. The spectrum is VASP's, of independent electrons on a 3×3×3 mesh, with the empty bands raised by HSE06's shift. Tauc's line is fitted where α is 30,000 to 200,000 per cm, and no gap is given where it ends well below the cells' lowest transitions. The index is at 633 nm, from our DFT code's ε∞, with that spectrum's dispersion.", "check_against_measurements": {"summary": "Against measurements on dense films and bulk glasses of oxides and oxynitrides, this method's mean error, and its root-mean-square error in a change, were: density 1% low and 5% (45 cases); Young's modulus 18% low and 21% (29 cases); index 1% high and 3% (34 cases); dielectric constant κ 3% low and 37% (76 cases); Tauc gap 13% low and 23% (31 cases, and 1 with no value). Over amorphous materials of all sorts, they were 1% high and 2% for 50 bond lengths, and 1% high and 13% for 53 coordination numbers. No formation energy or thermal conductivity was compared. Those cases had ε∞ from VASP's finite field at one k-point, so the index and κ with our DFT code's ε∞ haven't been compared with measurements.", "properties": {"density": {"bar": "met", "least_change_taken_as_resolved": "12%"}, "Young's modulus": {"bar": "missed, with an error in a change of 21% (23% among films), against a bar of 11% and 64% for predicting no change", "least_change_taken_as_resolved": "26%"}, "refractive index": {"bar": "missed, with an error in a change of 4.1% among films, against a bar of 3.5% and 19% for predicting no change", "least_change_taken_as_resolved": "7%"}, "dielectric constant κ": {"bar": "missed, with an error in a change of 37% (45% among films), against a bar of 15% and 90% for predicting no change", "least_change_taken_as_resolved": "57%"}, "mean bond length": {"bar": "missed, with an error in a change of 2.7% among films, against a bar of 2% and 22% for predicting no change", "least_change_taken_as_resolved": "4%"}, "mean coordination number": {"bar": "missed, with an error in a change of 13% (15% among films), against a bar of 10% and 69% for predicting no change", "least_change_taken_as_resolved": "17%"}}}, "atoms_in_the_cell": {"Ge": 4, "In": 4, "O": 64, "Si": 2, "Sn": 23}, "density_g_per_cm3": 6.131, "youngs_modulus_gpa": 118.829, "mean_coordination": 5.697, "mean_bond_length_angstrom": 2.044, "formation_energy_ev_per_atom": -1.803, "static_dielectric_constant": 12.767, "refractive_index": 2.053, "tauc_gap_ev": 2.542, "bulk_modulus_gpa": 101.067, "shear_modulus_gpa": 45.562, "electronic_dielectric_constant": 4.031, "hse06_gap_between_levels_at_gamma_ev": 2.423, "failures": [], "structure_from_the_learned_potential": {"cubic_cell_side_angstrom": 10.77, "positions_angstrom": {"Ge": [[0.228, 6.365, 0.491], [2.348, 4.197, 10.425], [8.809, 3.122, 3.219], [0.581, 2.251, 8.589]], "In": [[7.782, 7.419, 1.83], [6.681, 2.723, 1.04], [0.068, 2.849, 0.987], [2.868, 5.213, 2.616]], "O": [[8.873, 9.327, 2.013], [10.138, 4.159, 2.67], [4.697, 6.162, 4.965], [1.656, 2.474, 10.004], [2.816, 4.803, 8.866], [8.879, 2.161, 1.687], [8.516, 0.726, 6.535], [3.484, 5.303, 0.542], [9.023, 2.768, 4.887], [6.319, 6.904, 9.646], [3.449, 1.018, 4.944], [1.645, 5.005, 4.296], [9.481, 7.109, 2.925], [9.531, 9.862, 9.914], [4.351, 6.724, 2.561], [4.423, 6.909, 7.633], [6.817, 6.985, 3.744], [9.84, 2.247, 9.688], [6.131, 8.484, 1.041], [4.088, 9.397, 2.953], [0.846, 7.203, 9.824], [3.629, 3.751, 6.119], [7.204, 3.727, 2.842], [6.547, 9.577, 3.552], [5.744, 4.278, 8.295], [6.442, 5.655, 1.339], [7.303, 1.433, 9.26], [0.026, 0.711, 1.144], [6.905, 6.329, 6.93], [4.424, 3.864, 3.264], [6.62, 1.359, 4.647], [8.351, 3.418, 7.738], [6.188, 3.936, 5.332], [8.033, 8.497, 7.919], [3.188, 8.654, 5.178], [5.123, 1.508, 2.434], [3.625, 7.821, 10.18], [7.043, 0.559, 0.916], [10.495, 8.109, 7.289], [1.027, 9.449, 2.618], [5.3, 9.83, 8.776], [4.306, 10.722, 0.396], [0.427, 0.844, 7.637], [1.073, 6.324, 2.022], [0.992, 10.151, 5.309], [8.697, 8.621, 5.174], [2.326, 0.686, 2.201], [9.352, 6.974, 0.25], [4.964, 2.575, 10.548], [5.999, 9.02, 6.009], [9.107, 6.15, 8.439], [1.839, 6.243, 6.825], [7.827, 3.833, 10.236], [2.356, 8.732, 8.049], [5.669, 1.82, 6.939], [3.396, 0.888, 8.814], [0.932, 2.495, 5.185], [0.567, 3.754, 7.74], [0.544, 7.66, 4.59], [2.295, 3.285, 1.381], [9.452, 0.121, 4.163], [9.575, 5.539, 5.457], [1.726, 9.885, 10.746], [0.56, 4.674, 10.735]], "Si": [[1.293, 10.467, 1.37], [8.33, 2.66, 9.176]], "Sn": [[1.486, 8.251, 6.255], [7.5, 10.283, 5.171], [4.774, 2.392, 4.754], [6.049, 8.169, 7.911], [8.835, 7.066, 6.484], [10.056, 8.983, 3.658], [7.316, 5.344, 8.842], [10.501, 1.026, 5.723], [5.328, 1.261, 8.794], [2.622, 6.786, 8.663], [1.655, 4.15, 6.13], [5.08, 8.101, 4.329], [9.672, 8.058, 9.171], [4.984, 6.842, 0.544], [7.447, 2.485, 6.184], [3.655, 1.758, 1.1], [8.923, 0.023, 0.732], [5.883, 5.276, 3.393], [5.625, 10.254, 1.903], [10.672, 5.852, 3.824], [5.032, 5.177, 6.673], [3.334, 9.794, 9.543], [2.629, 10.271, 4.046]]}}, "structure_relaxed_by_dft": {"cubic_cell_side_angstrom": 10.729, "positions_angstrom": {"Ge": [[0.216, 6.341, 0.485], [2.342, 4.175, 10.381], [8.778, 3.086, 3.226], [0.599, 2.191, 8.577]], "In": [[7.747, 7.387, 1.803], [6.635, 2.737, 1.053], [0.063, 2.846, 0.991], [2.856, 5.183, 2.624]], "O": [[8.842, 9.291, 1.976], [10.112, 4.12, 2.674], [4.671, 6.137, 4.955], [1.675, 2.437, 9.995], [2.804, 4.78, 8.815], [8.821, 2.143, 1.69], [8.481, 0.707, 6.528], [3.462, 5.298, 0.531], [9.021, 2.758, 4.9], [6.303, 6.879, 9.616], [3.471, 0.981, 4.933], [1.641, 4.975, 4.301], [9.435, 7.061, 2.903], [9.522, 9.838, 9.873], [4.324, 6.706, 2.561], [4.403, 6.893, 7.613], [6.801, 6.958, 3.735], [9.807, 2.209, 9.677], [6.093, 8.451, 1.024], [4.068, 9.371, 2.922], [0.845, 7.188, 9.785], [3.618, 3.727, 6.124], [7.187, 3.725, 2.86], [6.529, 9.548, 3.52], [5.734, 4.253, 8.288], [6.398, 5.603, 1.332], [7.268, 1.427, 9.189], [0.019, 0.716, 1.157], [6.88, 6.305, 6.905], [4.406, 3.834, 3.272], [6.612, 1.368, 4.616], [8.341, 3.419, 7.718], [6.19, 3.946, 5.336], [8.006, 8.483, 7.89], [3.185, 8.617, 5.156], [5.116, 1.516, 2.409], [3.614, 7.81, 10.135], [6.998, 0.563, 0.865], [10.459, 8.088, 7.245], [1.027, 9.391, 2.595], [5.283, 9.821, 8.743], [4.268, 10.712, 0.365], [0.416, 0.785, 7.624], [1.072, 6.292, 2.011], [0.989, 10.112, 5.28], [8.666, 8.592, 5.147], [2.308, 0.688, 2.203], [9.298, 6.943, 0.232], [4.917, 2.599, 10.496], [5.972, 8.992, 5.981], [9.099, 6.124, 8.402], [1.826, 6.214, 6.801], [7.808, 3.813, 10.217], [2.341, 8.713, 8.003], [5.643, 1.82, 6.892], [3.353, 0.898, 8.681], [0.958, 2.462, 5.2], [0.551, 3.704, 7.738], [0.538, 7.626, 4.562], [2.275, 3.292, 1.409], [9.417, 0.129, 4.129], [9.543, 5.499, 5.443], [1.711, 9.872, 10.681], [0.546, 4.651, 10.674]], "Si": [[1.281, 10.425, 1.359], [8.307, 2.645, 9.15]], "Sn": [[1.487, 8.216, 6.218], [7.466, 10.25, 5.142], [4.76, 2.39, 4.793], [6.026, 8.156, 7.887], [8.799, 7.036, 6.452], [10.01, 8.944, 3.623], [7.312, 5.324, 8.819], [10.457, 1.007, 5.707], [5.283, 1.292, 8.758], [2.609, 6.767, 8.637], [1.642, 4.13, 6.137], [5.055, 8.069, 4.297], [9.644, 8.043, 9.12], [4.952, 6.811, 0.543], [7.438, 2.479, 6.173], [3.626, 1.772, 1.11], [8.881, 0.044, 0.714], [5.868, 5.244, 3.409], [5.6, 10.227, 1.875], [10.636, 5.819, 3.809], [5.014, 5.161, 6.669], [3.307, 9.781, 9.474], [2.616, 10.229, 4.022]]}}, "run_times": ["r²SCAN response to a field in our DFT code, 4 runs (97 to 102 atoms): 29 to 42 s each on one H100."]}